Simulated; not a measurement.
{"formula": "Co2AuZn3", "space_group": "Cmmm", "property": "magnetic ground state among collinear orders", "method": {"name": "r²SCAN", "program": "dft", "known_error": "On metals of V to Ni other than oxides and halides in our tests, it told rightly whether a magnet has a net moment or is an antiferromagnet in 82 of 96, made strong magnets' net moments 14% too large on average, and gave moments to 13 of 22 that have no magnetic order. Its competing phases and elements may have used any of our builds. Put on one zero, their energies agreed within 0.13 meV per atom in nine of ten, but about one magnetic run in fifty ended in another state."}, "notes": ["The moments are spins alone, and a site's is that within a sphere whose radius is about 0.4 of its atom's shortest bond.", "A label such as Zn2 counts that element's sites, in the structure's order.", "The values with spin–orbit coupling rest on a further run, with no atom moved and the spins started along c. All the others leave it out.", "The polarisation is averaged over about 0.1 eV.", "Moments that are too large can reverse the polarisation's sign, as they do in iron.", "r²SCAN puts the magnetic metals Cr, Fe and Co too low in energy beside many of their compounds, so one that has been made can seem unstable, most of all where that element is among its competing phases.", "In our tests r²SCAN made most magnetic metals' net moments too large, a few by over half. A weak moment can be several times too large, and even a large one may not be real."], "caution": "Some of these results are doubtful; see the notes after them.", "values": {"magnetic_order": "ferromagnetic", "kind_of_order_is_decided_in_this_method": true, "net_moment_μB_per_formula_unit": 3.02, "magnetisation_T": 0.44, "site_moments_μB": {"Co": 1.64, "Zn2": -0.03}, "spin_polarisation_at_fermi_level_percent": 25, "with_spin_orbit": {"sizes_of_spin_moments_μB": {"Co": 1.65}, "net_spin_moment_μB_per_formula_unit": 3.05}, "without_it_on_the_same_k_points": {"sizes_of_spin_moments_μB": {"Co": 1.65}, "net_spin_moment_μB_per_formula_unit": 3.04}, "list_of_orders": [{"order": "parallel spins", "energy_meV_per_magnetic_atom": 0}, {"order": "spins opposed in none of the Co–Co pairs at 2.69 Å, half at 3.59 Å and none at 3.94 Å", "energy_meV_per_magnetic_atom": 27}, {"order": "spins opposed in none of the Co–Co pairs at 2.69 Å, none at 3.59 Å and all at 3.94 Å", "energy_meV_per_magnetic_atom": 37}, {"order": "spins opposed in none of the Co–Co pairs at 2.69 Å, all at 3.59 Å and none at 3.94 Å", "energy_meV_per_magnetic_atom": 55}, {"order": "spins opposed in all of the Co–Co pairs at 2.69 Å, none at 3.59 Å and none at 3.94 Å", "energy_meV_per_magnetic_atom": 73}]}, "structure": {"cell": {"a": 3.839, "b": 11.66, "c": 3.586}, "sites": [["Co", "4i", 0, 0.3311, 0], ["Au", "2a", 0, 0, 0], ["Zn", "2c", 0.5, 0, 0.5], ["Zn", "4j", 0, 0.1753, 0.5]], "relaxed_in": "r²SCAN", "starting_structure": "a guess, made by putting other elements into a known structure and scaling its cell"}, "ground_state": {"method": "r²SCAN", "program": "dft", "energy_above_hull_meV_per_atom": 77}, "notes_on_the_results": {"notes": ["By their coarse meshes of k-points, the list's energies can be several meV off.", "The crystal's relaxation moved far from the starting structure.", "This is the lowest state found from 14 collinear starts. The list's distances and energies, per Co, are from rougher runs with fewer k-points, on the structure relaxed from parallel spins. With the two compared states relaxed and with the full k-points, the best other state of short period (spins opposed in none of the pairs at 2.69 Å, none at 3.59 Å and all at 3.94 Å) lies 30 meV per Co higher. An order that turns over less often, as with two layers up and two down, or unevenly, as with one spin in four, lies closer to parallel spins, at +27 meV per Co in the rougher runs, but isn't counted as the best other state. The list leaves out further states, from +56 up."]}}